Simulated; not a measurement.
{"fragment": "O", "formula": "O", "covered_by": "Me-amd*, 4 in the cell, or 2.4 a nm²", "abbreviations": {"Me-amd": "N,N'-dimethylacetamidinate, C4H9N2"}, "face": "Ru(10-15)", "about": "Part of a network of reactions for the thermal atomic layer deposition of Ru on itself. The slab was cut from the crystal at rev-vdW-DF2's lattice (a = 2.711, c = 4.276 Å), and is 7.2 Å thick, with its lowest 50% of atoms held. It has narrow (0001) terraces, between steps of both close-packed sorts. In rev-vdW-DF2's tests of this slab with Cl, CO and an adatom, a finer k-mesh than the energies' moved an energy of adsorption by up to 0.01 eV (0.6%), a wider cell (where the site was the same) by 0.01 eV (0.6%), and more held layers by 0.13 eV (7.0%), where the percentages are of those energies' mean size.", "method": "Plane-wave PAW DFT in our DFT code. rev-vdW-DF2 made the structures and vibrations, from starts that learned potentials proposed, and r²SCAN+rVV10, optB88-vdW and RPBE are single points on those structures. optB88-vdW is close kin to rev-vdW-DF2, so their agreement shows little. RPBE has no dispersion, so it binds large fragments too weakly, to the slab and to each other. A star marks what is adsorbed. Energies are electronic, with no zero-point energy unless they say so. PET-MAD ran with D3 dispersion. The slab is Ru100, with its lowest 50 atoms held, in a cell of 1.69 nm² by 25 Å, with a dipole correction. Its k-mesh is 2×2 shifted for structures and 2×2 shifted for energies, which are extrapolated from a Gaussian smearing of 0.2 eV. Each energy had a search for lower electronic states. rev-vdW-DF2's also tested for a magnet, and the other methods have spin only where it found one. In a bond or a structure the slab's atoms are marked (s) and the layer's (l), and z is from the slab's highest atom under the layer alone. Atoms count as bonded within 1.22 times the sum of their covalent radii plus 0.1 Å, and hollows of different stacking aren't told apart. Wavenumbers are with the slab held still, so by the reduced mass the stretch of a bond to one of its atoms is too low, by up to about half where that atom is much the lighter. The layer is held still too, so the stretch of a heavy atom's bond to one of its light atoms can be several times too low. The layer's copies are spectators, and whatever the equation names is added to them. Every structure has that same count, which stay whole on the slab but are arranged anew, and its energy is taken against the layer alone, as its own search arranged it, which needn't be the lowest way. What is added can squeeze the spectators into the rest of a small cell, which can cost more than on a wide face at this coverage. Only a metal atom that is added, bare or in a complex, may bond to spectators, and not if one of its ligands is their like. Any other bond to one counts as another species, and so as another step. Whether such a layer would form, or last at a process's temperature, isn't tested here.", "the_layer_alone_in_rev-vdW-DF2": {"copies_by_their_bonds": {"N to 1 Ru (×2)": 4}}, "known_errors": ["Against 9 binding energies of H, O and small molecules on Ru, Rh and Ir, derived from measurements, the mean absolute error was 0.33 eV (29% of the mean size) in rev-vdW-DF2, 0.49 (43%) in r²SCAN+rVV10, 0.33 (29%) in optB88-vdW and 0.29 (25%) in RPBE. In rev-vdW-DF2, all of them were too strong. RPBE's error is mostly that of NH₃ and two alkanes, which it binds too weakly or not at all. In rev-vdW-DF2, 7 differences between them of over 0.2 eV (0.61 on average) were 25% off, and 100% had the right sign. So rev-vdW-DF2 missed our pass mark (0.2 eV and 25%, with differences under 50% off and 85% right in sign). Trends between faces are barely tested. No measured case had a halogen, a precursor or a large ligand, or was on Mo or a compound.", "That check is of clean faces. Among spectators only two values were checked, water's binding among O on Ru and CO's barrier to burning among O on Rh (with 0.44 of a layer, against the measured 0.5), and the mean absolute error was 0.18 eV (20% of the mean size) in rev-vdW-DF2, 0.33 (37%) in r²SCAN+rVV10, 0.18 (21%) in optB88-vdW and 0.27 (30%) in RPBE. These are too few for a pass.", "A lower arrangement may exist. A fragment that is no step's reactant has seldom had such a start.", "Of 161 random states and tops on covered faces, a search twice as long from another seed found one lower by over 0.1 eV for 29 (18%), by 1.12 eV at most, and only a higher one for 25. It found one for 1 of the 2 that had none.", "In 14 random cases with no spin in the narrower cells, VASP's r²SCAN+rVV10 gave the saddles' heights over their two ends within 0.008 eV of this program's on average (1.0% of their mean size), and 0.04 eV at worst."], "search": "The learned potential PET-MAD relaxed 66 starts, and then 32 changes to the lowest. Some were set aside, as a spectator broke up (8 starts). Another learned potential relaxed the lowest again. DFT relaxed 4 of the proposed structures.", "reaction": "H2O(g) → O* + H2(g)", "its_energy_eV": {"covered": {"rev-vdW-DF2": -0.55, "r²SCAN+rVV10": -0.67, "optB88-vdW": -0.57, "RPBE": 0.29, "range": "0.96 eV, 185% of their mean size (0.12 eV without RPBE)", "signs": "differ, but only by RPBE's"}, "clean": {"rev-vdW-DF2": -0.78, "r²SCAN+rVV10": -0.83, "optB88-vdW": -0.83, "RPBE": -0.46}}, "rise_from_the_clean_face_eV": {"rev-vdW-DF2": 0.23, "r²SCAN+rVV10": 0.16, "optB88-vdW": 0.26, "RPBE": 0.75, "range": "0.59 eV, 169% of their mean size (0.10 eV without RPBE)", "signs": "agree"}, "in_rev-vdW-DF2": {"bonded": "O to 2 Ru", "bonded_on_the_clean_face": "O to 2 Ru", "bonds_to_the_slab_Å": {"O1–Ru(s)": [1.9, 1.9]}, "bader_charge_e": -0.86, "work_function_eV": {"the_layer_alone": 2.95, "with_it": 3.02}, "wavenumbers_cm-1": "175 414 544", "to_the_nearest_spectators_Å": ["O1–H(l) 2.69", "O1–H(l) 2.93", "O1–H(l) 4.05"], "structure_Å": "O1 0.00 0.00 1.25; Ru(s) 0.85 -1.14 -0.02; Ru(s) -0.49 1.34 -0.01; H(l) 0.94 -2.22 2.44; H(l) -0.66 2.51 2.60; H(l) -3.26 -1.58 3.05"}, "notes": ["Some of the clean face's values are from a cell of another width."], "run_times": ["a search for a fragment's layers with the learned potential PET-MAD (220 atoms): 7,335 s on 16 vCPUs (AMD EPYC).", "anneals by molecular dynamics, and relaxations with a learned potential, and not DFT (160 atoms): 135 s on one shared H100.", "relaxations with a learned potential, and not DFT, 2 runs (160 to 161 atoms): 2 to 3 s each on one shared H100.", "rev-vdW-DF2 relaxation of a slab in our DFT code, 8 runs (160 to 161 atoms): 774 to 1,695 s each on 16 vCPUs (AMD EPYC, Intel Xeon).", "rev-vdW-DF2 single point on a slab in our DFT code, with a search for lower electronic states, 3 runs (160 to 161 atoms): 194 to 714 s each on 16 vCPUs (AMD EPYC, Intel Xeon).", "a search for a fragment's poses with the learned potential PET-MAD (101 atoms): 71 s on 16 vCPUs (AMD EPYC).", "a search for a fragment's poses among spectators with the learned potential PET-MAD (161 atoms): 979 s on 16 vCPUs (AMD EPYC).", "r²SCAN+rVV10 single point on a slab in our DFT code, with a search for lower electronic states, 2 runs (160 to 161 atoms): 247 to 316 s each on 16 vCPUs (AMD EPYC).", "optB88-vdW single point on a slab in our DFT code, with a search for lower electronic states, 2 runs (160 to 161 atoms): 80 to 110 s each on 16 vCPUs (AMD EPYC, Intel Xeon).", "RPBE single point on a slab in our DFT code, with a search for lower electronic states, 2 runs (160 to 161 atoms): 51 to 66 s each on 16 vCPUs (AMD EPYC).", "rev-vdW-DF2 force constants of an adsorbate by finite differences in our DFT code (161 atoms): 255 s on 16 vCPUs (AMD EPYC)."]}